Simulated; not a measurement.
{"material": "amorphous Mo₇₉Ge₂₁", "nominal_atomic_percent": {"Ge": 21, "Mo": 79}, "how_its_cells_were_made": "The learned potential PET-MAD-S 1.6 cooled 6 melts of about 100 atoms (starting temperature 2000 to 2300 K) at 16 to 18 K/ps, with its pressure corrected to DFT's, to 45% of their starting temperature, and then to 300 K in a few ps. VASP, in r²SCAN at one k-point, without spin, then relaxed each glass's atoms and volume at 0 K. So fast a quench leaves more disorder than a real glass has, and the composition may really crystallise or unmix.", "cell": "Number 5 of 6. One cell's values scatter about the glass's.", "atoms_in_the_cell": {"Ge": 21, "Mo": 79}, "structure": {"method": "A learned potential's quench, relaxed in r²SCAN by VASP.", "cubic_cell_side_angstrom": 11.633, "positions_angstrom": {"Ge": [[4.82, 4.19, 8.85], [5.61, 10.02, 4.76], [8.09, 7.35, 8.08], [10.04, 4.78, 4.72], [6.96, 3.18, 1.44], [3.56, 6.59, 6.37], [4.82, 3.0, 4.86], [6.93, 9.85, 11.3], [3.01, 3.81, 0.7], [0.11, 0.6, 6.49], [10.36, 11.17, 3.22], [7.05, 1.7, 8.19], [1.04, 6.45, 3.77], [8.36, 3.48, 6.47], [10.3, 6.12, 1.14], [2.19, 2.44, 5.67], [1.26, 9.05, 10.62], [3.57, 11.5, 8.14], [10.27, 10.5, 8.27], [9.37, 1.73, 11.39], [2.29, 0.57, 1.42]], "Mo": [[2.68, 4.35, 7.4], [2.98, 4.85, 4.49], [5.5, 0.18, 9.88], [5.94, 7.82, 6.5], [0.61, 5.65, 6.25], [1.01, 0.58, 3.86], [5.12, 4.91, 11.27], [10.55, 8.52, 11.62], [4.56, 1.72, 0.73], [5.08, 7.93, 0.04], [2.38, 4.58, 9.95], [7.23, 4.98, 8.67], [1.14, 2.18, 11.09], [10.88, 3.85, 11.22], [5.56, 4.8, 6.48], [4.76, 10.75, 0.74], [6.99, 6.98, 10.44], [3.45, 6.29, 2.08], [1.29, 8.12, 6.09], [6.92, 1.56, 5.46], [11.11, 1.51, 9.07], [5.37, 8.45, 2.61], [1.2, 10.17, 8.19], [3.75, 2.22, 9.98], [3.52, 10.74, 3.26], [2.05, 10.6, 5.77], [9.97, 8.63, 2.78], [11.27, 1.62, 1.7], [8.31, 11.63, 9.64], [7.65, 8.26, 4.17], [8.9, 9.05, 9.87], [9.73, 3.76, 2.24], [1.8, 1.86, 8.18], [0.51, 10.41, 1.42], [9.28, 10.81, 0.79], [0.56, 3.62, 3.9], [4.58, 6.74, 8.87], [9.16, 3.25, 9.07], [10.91, 7.85, 8.14], [0.13, 4.58, 8.79], [11.26, 11.19, 10.73], [5.71, 1.19, 3.04], [0.4, 6.4, 10.7], [0.91, 7.56, 1.47], [5.49, 6.18, 4.26], [2.91, 9.12, 1.25], [11.16, 3.15, 6.68], [8.15, 7.9, 0.94], [0.85, 9.2, 3.67], [10.74, 10.0, 5.64], [6.18, 9.15, 8.85], [9.6, 6.27, 10.01], [4.81, 4.06, 2.53], [8.2, 4.77, 11.5], [3.71, 9.33, 9.76], [10.29, 7.55, 5.19], [1.94, 7.26, 8.51], [2.46, 11.49, 10.62], [9.8, 5.49, 7.35], [10.03, 1.91, 4.59], [3.83, 9.18, 6.99], [7.29, 3.82, 4.02], [4.11, 0.48, 5.39], [9.15, 0.86, 6.98], [0.89, 4.67, 1.65], [2.85, 6.89, 11.19], [6.41, 5.98, 1.67], [7.18, 10.32, 2.39], [8.18, 11.12, 4.69], [3.34, 8.12, 4.24], [6.25, 11.08, 7.06], [8.54, 6.05, 3.04], [2.88, 2.31, 3.16], [8.32, 9.42, 6.63], [7.85, 6.08, 5.75], [8.49, 1.35, 2.59], [6.66, 2.81, 10.42], [6.98, 0.71, 0.47], [4.7, 2.07, 7.4]]}}, "density": {"method": "The volume that VASP's r²SCAN gave after the learned potential's quench.", "known_error": "Against 31 measured amorphous metals it was 3% high on average, and its root-mean-square error in a change was 9%.", "g_per_cm3": 9.6}, "resistivity": {"method": "Calculated by the Kubo–Greenwood formula, in r²SCAN without spin, by our plane-wave PAW DFT code, at 500 eV on a shifted 3×3×3 mesh. The formula's delta function is broadened to a half-width of 0.1 eV at 1/e of its height. The conductivity is averaged over the axes. The structure is VASP's relaxed one, with no thermal motion, so the temperature enters only by the Fermi function. Spin–orbit coupling, localisation beyond the cell, and a real sample's impurities, voids and surfaces are left out.", "known_error": "It narrowly missed our bar on 93 measured amorphous metals with under 40% of Mn, Fe and Co. It was about 10% low on average, and the root-mean-square error of the logarithm was 26% (32% among films), against 53% for one constant. By a split made afterwards, the 71 that are based on transition metals give 21% against 28%, with 83% of clearly different pairs in the right order, where our bar is 85%. All ten that measure over 300 µΩ cm came out at 0.4 to 0.7 of that. Only one of the 93 held nitrogen, and none was a boride or phosphide of an early transition metal.", "cautions": ["Some of these results are doubtful; see the notes after them."], "at_300_k_microohm_cm": 136.0, "at_other_broadenings_microohm_cm": {"0.05 eV": 142.0, "0.2 eV": 128.0, "0.4 eV": 125.0}, "notes_on_the_results": {"cautions": ["In this cell, the program found no broadening at which the conductivity is level at 300 K.", "Among the checked alloys that were calculated at 100 to 200 µΩ cm, one constant did as well as this method (22%), so a small difference from another such alloy may not be real."]}}, "density_of_states": {"method": "Our sums over the same levels, in r²SCAN without spin, by our plane-wave PAW DFT code, each broadened by exp(−x²/s²) with s = 0.15 eV, and counting both spins.", "known_error": "It wasn't checked against measurements. A measured Sommerfeld coefficient is larger than the bare one, by the electrons' coupling to vibrations and spins.", "at_the_fermi_level_per_ev_and_atom": 0.68}, "run_times": ["r²SCAN ground state and Kubo–Greenwood sums in our DFT code (100 atoms): 309 s on 16 vCPUs (AMD EPYC)."]}